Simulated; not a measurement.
{"formula": "BaLa2O4", "space_group": "Pnma", "property": "Seebeck coefficient against doping and temperature", "of": {"carriers": "electrons"}, "method": {"name": "Boltzmann equation at a constant relaxation time, on HSE06's bands with spin–orbit coupling, as our own script fitted them to its levels and r²SCAN's", "program": "The DFT code and BoltzTraP2 26.3.1", "known_error": "In our only tests with gaps over 1 eV in r²SCAN, on three oxides and TiCoSb, whose gaps reach 2.2 eV, it fell short of all 14 measured coefficients, typically by a third. Our checks add no k-points between the lines that a note describes, so a value can occasionally be off by several times what they show, above all where many bands cross near an edge, as in a supercell."}, "notes": ["Each mass is that of one parabolic band with as many electrons and the same conductivity or Seebeck coefficient.", "The values without an axis are for grains of all orientations side by side.", "While one sign of carrier conducts, the coefficient depends on how the relaxation time changes with energy, and not on its length. The second set of values has scattering in proportion to the density of states, which in doped crystals missed measurements by more, nearly always falling short, and sometimes had the wrong sign.", "The highest power factor is sought among the dopings of 10¹⁷ to 10²¹ per cm³ that give the coefficient the carriers' own sign, and leave the Fermi level within 0.5 eV of the gap.", "Doping only moves the Fermi level in the static crystal's bands, which is crude at 10²¹ per cm³. Phonon drag and polarons are left out, and whether the crystal can be so doped or so heated isn't calculated.", "The remaining notes are on the crystal's structure and ground state.", "The gap in r²SCAN is typically 20 to 30% too narrow, by our tests."], "caution": "The crystal's structure or ground state is in some doubt; see the notes after the results.", "structure": {"cell": {"a": 10.715, "b": 3.703, "c": 12.652}, "sites": [["Ba", "4c", 0.2508, 0.25, 0.1456], ["La", "4c", 0.0733, 0.25, 0.8851], ["La", "4c", 0.0844, 0.25, 0.3886], ["O", "4c", 0.0684, 0.25, 0.5778], ["O", "4c", 0.2852, 0.25, 0.8219], ["O", "4c", 0.3726, 0.25, 0.5164], ["O", "4c", 0.4915, 0.25, 0.2837]], "relaxed_in": "r²SCAN", "starting_structure": "a calculated one from the Materials Project"}, "values": {"net_doping_per_cm3": [1e+18, 1e+19, 1e+20, 1e+21], "seebeck_coefficient_microvolt_per_K": {"300 K": [-470, -274, -108, -23], "600 K": [-562, -364, -179, -44], "900 K": [-614, -416, -224, -66]}, "seebeck_coefficient_with_scattering_by_density_of_states_microvolt_per_K": {"300 K": [-426, -232, -74, -8], "600 K": [-512, -316, -135, -16], "900 K": [-563, -365, -176, -27]}, "seebeck_coefficient_by_axis_microvolt_per_K": {"a": {"300 K": [-467, -272, -105, -15], "600 K": [-558, -361, -176, -30], "900 K": [-608, -410, -218, -49]}, "b": {"300 K": [-472, -276, -109, -29], "600 K": [-563, -366, -180, -55], "900 K": [-617, -420, -228, -78]}, "c": {"300 K": [-469, -274, -108, null], "600 K": [-562, -365, -179, -37], "900 K": [-613, -415, -223, -58]}}, "conductivity_over_relaxation_time_1e18_per_ohm_m_s": {"300 K": [0.035, 0.35, 3.3, 28], "600 K": [0.033, 0.33, 3.3, 27], "900 K": [0.032, 0.32, 3.2, 26]}, "conductivity_over_relaxation_time_by_axis_1e18_per_ohm_m_s": {"a": {"300 K": [0.024, 0.23, 2.2, 17], "600 K": [0.022, 0.22, 2.2, 16], "900 K": [0.021, 0.21, 2.0, 15]}, "b": {"300 K": [0.046, 0.46, 4.6, 40], "600 K": [0.046, 0.45, 4.5, 40], "900 K": [0.044, 0.44, 4.4, 39]}, "c": {"300 K": [0.034, 0.34, 3.3, null], "600 K": [0.033, 0.33, 3.2, 26], "900 K": [0.031, 0.31, 3.1, 24]}}, "fermi_level_above_the_conduction_band_bottom_eV": {"300 K": [-0.08, -0.01, 0.09, 0.39], "600 K": [-0.21, -0.09, 0.06, 0.38], "900 K": [-0.36, -0.18, 0.02, 0.37]}, "conductivity_mass_in_electron_masses": {"300 K": [0.82, 0.82, 0.84, 1.0], "600 K": [0.84, 0.84, 0.86, 1.0], "900 K": [0.88, 0.88, 0.89, 1.1]}, "seebeck_mass_in_electron_masses": {"300 K": [0.83, 0.83, 0.85, 0.78], "600 K": [0.85, 0.85, 0.86, 0.75], "900 K": [0.85, 0.85, 0.85, 0.75]}, "highest_power_factor_over_relaxation_time_1e10_W_per_m_K2_s": {"300 K": 3.9, "600 K": 11, "900 K": 18}, "doping_at_that_power_factor_per_cm3": {"300 K": 7e+19, "600 K": 2e+20, "900 K": 3e+20}, "seebeck_coefficient_at_that_power_factor_microvolt_per_K": {"300 K": -125, "600 K": -136, "900 K": -151}, "gap_of_these_bands_eV": 4.5}, "ground_state": {"method": "r²SCAN", "program": "dft", "energy_above_hull_meV_per_atom": 0, "magnetic_order": "none"}, "notes_on_the_results": {"notes": ["The bands are r²SCAN's, corrected by a fit to HSE06's own levels at 36 k-points. Near the edges the fit misses a point that is left out of it by about 3 meV, on average.", "The bands have a gap of 4.50 eV, against a gap of 3.56 eV in r²SCAN with spin–orbit coupling. HSE06 places f bands only roughly, so these results would be unreliable if the narrow f bands of La lay near a band edge, which this calculation doesn't tell.", "The sums count the calculated bands' states within 1.2 eV of the band edges, with BoltzTraP2's limit on the Fermi function's argument (fd._FD_XMAX) set to 60. For the second set, our script finds the mean squared velocity at each energy in bins of 0.005 meV, on up to eight randomly shifted k-meshes.", "BoltzTraP2 interpolated the bands from 432 k-points that symmetry leaves distinct, and misses further points near the edges by about 1 meV. The crystal's lattice planes lie up to 12.7 Å apart, so each k-point near a band edge was put on a line of 16 across the zone, at right angles to those planes. As a check, the sums were repeated with lines of half as many, and with a Fourier series that is smoother from one line to the next, each time with other random shifts. That changes the given tables of Seebeck coefficients and conductivities by 5% or less, with a coefficient's size taken as at least 86 μV/K and at most 500. Any that it changes by over 5%, or doesn't give, is null, as is an axis's coefficient wherever its conductivity is. So is any mass or power factor that rests on one, or itself changes by over 10%, or whose best doping isn't settled.", "The remaining notes are on the crystal's structure and ground state.", "Learned potentials relaxed some other structures of this formula and put them higher, and DFT didn't calculate them, so one may still be lower."]}, "run_times": {"this_property": ["r²SCAN+SOC single point with band energies, 12 runs (28 atoms, 20 k-points): from 33 s (bands at 6 k-points) to 5.0 min (bands at 67 k-points) on 16 vCPUs, summing to 25 min.", "Gaussian-process model of a hybrid's correction to the bands, 3 runs: 2 s each on 4 vCPUs (AMD EPYC), summing to 6 s.", "HSE06+SOC single point with band energies, 5 runs (28 atoms, 10 k-points, bands at 6 k-points, light settings): 91 s to 2.5 min each on 32 vCPUs (AMD EPYC), summing to 10 min.", "BoltzTraP2, band interpolation and Boltzmann transport, 3 runs (28 atoms, 31 bands): from 24 s (234 irreducible k-points) to 35 s (432 irreducible k-points) on 4 vCPUs (AMD EPYC), summing to 93 s.", "Together these used 12 vCPU-hours."]}}